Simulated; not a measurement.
{"formula": "Ni2CuSb", "space_group": "Fm-3m", "property": "optical response and colour of a metal", "method": {"name": "r²SCAN", "program": "dft", "known_error": "In our tests on 21 metals, its reflectance near 633 nm missed the measured one by 4 percentage points in the median, but by 19 to 28 in copper, TiN and AuAl₂, and in an earlier test by 38 in VN."}, "notes": ["The spectrum is that of independent particles, without local fields or spin–orbit coupling. The free electrons' damping isn't calculated, but taken as 0.1 eV. The transitions between bands are smeared by 0.1 eV, and their lifetimes, which would smooth peaks and dips, are left out.", "A reflectance is a flat surface's at normal incidence, and the colour is that of its mirror reflection in daylight. They and ε are means over polarisations. The film is free-standing and has that mean ε, and the sunlight is AM1.5G. The sphere is far smaller than the wavelength, and a value for a range is a mean over photon energy. The dip is the lowest clear local minimum from 390 to 750 nm, and its place is only rough.", "r²SCAN puts the filled d bands of Cu too high, so any transitions from them begin too low, in a true metal by some tenths of an eV.", "The lowest plasmon is taken as the first energy at which ε₁ rises through zero with an ε₂ under 2, or under 5 if that zero is sharp. The strongest peak of energy loss can lie far higher. Over 8 eV ε₁ often grazes zero, so the plasmon can be many eV wide, and another zero could have counted. Its energy hasn't been tested against measurement."], "values": {"unscreened_plasma_energy_of_free_electrons_eV": 6.67, "lowest_plasmon_eV": 19.39, "interband_onset_eV": null, "reflectance_percent": {"450 nm": 49, "550 nm": 42, "633 nm": 26, "650 nm": 27}, "permittivity_at_633_nm": {"ε1": 3.7, "ε2": 5.9}, "dip_in_reflectance": {"wavelength_nm": 640, "reflectance_percent": 26}, "interband_ε2": {"0.5 eV": 5.8, "0.75 eV": 2.2, "1 eV": 2.3, "1.25 eV": 5.9, "1.5 eV": 7.4, "2 eV": 5.6, "3 eV": 11, "5 eV": 9.5}, "colour_CIELAB": {"L*": 69, "a*": -11, "b*": -10, "C*": 15}, "sunlight_absorbed_by_an_opaque_piece_percent": 42, "daylight_through_a_10_nm_film_percent": 36, "absorption_of_a_small_sphere_in_water_um2_per_um3": {"400 to 700 nm": 17, "700 to 1350 nm": 12}, "mean_interband_ε2_from_800_to_2500_nm": 4.3}, "structure": {"cell": {"a": 5.924}, "sites": [["Ni", "8c", 0.25, 0.25, 0.25], ["Cu", "4a", 0, 0, 0], ["Sb", "4b", 0.5, 0.5, 0.5]], "relaxed_in": "r²SCAN", "starting_structure": "a calculated one from the Materials Project"}, "ground_state": {"method": "r²SCAN", "program": "dft", "energy_above_hull_meV_per_atom": 67, "magnetic_order": "none"}, "notes_on_the_results": {"notes": ["The DFT code found the electrons' ground state again for the spectrum, with its own PAW datasets, at the structure that an earlier build had relaxed. The spectrum's ε₁ includes, at each photon energy, the part from the empty bands above those that are summed, and from the atoms' cores where their datasets allow that.", "The mean ε₁ first rises through zero at 1.83 eV, but with an ε₂ of 5.7 that is too damped to count as a plasmon. The lowest zero that is sharp, or has little loss, is the plasmon at 19.39 eV.", "Up to 8 eV, the mean ε₂ of the transitions between bands has local peaks of 7.7 at 1.4 eV, 16 at 2.5 eV, 10 at 5.6 eV and 12 at 7.4 eV. It is already over 1 at 0.3 eV, the lowest energy that is looked at, so no onset is given. A clear window, in which it stays under 1 just above the plasmon, is looked for only where the plasmon lies under 5 eV.", "Between 0.5 and 5 eV, a small sphere of it in water absorbs with its most prominent peak at 1.74 eV, where its cross-section for each volume is 29 μm² per μm³ and ε is −2.3 + 6.2i. By 5 eV that cross-section has risen further, to 37. The sphere's plasmon needs ε₁ near −3.5 and a small ε₂."]}, "run_times": {"this_property": ["r²SCAN single point with independent-particle optics (4 atoms, 11×11×11 k-mesh, 29 empty bands, k·p interpolation between the k-points): 17 s on 16 vCPUs (Intel Xeon)."]}}